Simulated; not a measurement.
{"formula": "MgCdS2", "space_group": "R3m", "property": "spin–orbit splittings at the band edges", "method": {"name": "r²SCAN with spin–orbit coupling", "program": "dft", "known_error": "In our tests on 11 semiconductors with no atom heavier than tellurium, r²SCAN's split-off energies were typically 5% under the measured ones (in Carrier and Wei, arXiv:cond-mat/0403409), while its gaps are usually too narrow, and its spin splittings have had only one test against measurement (Sakano et al., arXiv:1205.3005)."}, "notes": ["The bands, and so the gap, were made self-consistent with spin–orbit coupling, with no atom moved.", "The remaining notes are on the crystal's structure and ground state.", "The gap in r²SCAN is typically 20 to 30% too narrow, by our tests."], "structure": {"cell": {"a": 4.082, "c": 19.971}, "sites": [["Mg", "3a", 0, 0, 0], ["Cd", "3a", 0, 0, 0.4981], ["S", "3a", 0, 0, 0.3707], ["S", "3a", 0, 0, 0.8775]], "relaxed_in": "r²SCAN", "starting_structure": "a calculated one from the Alexandria database"}, "values": {"r²SCAN_gap_without_the_coupling_eV": 2.42, "r²SCAN_gap_with_the_coupling_eV": 2.41, "valence_top_at": "Γ", "conduction_bottom_at": "Γ", "valence_spin_splitting_meV": 0, "valence_spin_splitting_coefficient_α_eV_Å": "under 0.05", "conduction_spin_splitting_meV": 0, "conduction_spin_splitting_coefficient_α_eV_Å": "under 0.05"}, "ground_state": {"method": "r²SCAN", "program": "dft", "energy_above_hull_meV_per_atom": 20, "magnetic_order": "none"}, "notes_on_the_results": {"notes": ["Without the coupling, the valence edge at Γ has three levels within 225 meV. With it, the second pair of levels there lies 30 meV lower than the first, and the third 246 meV lower. The closest fit to one threefold level has a split-off energy of 50 meV. That doesn't count as a value, since unrelated levels can fit an energy so far under their spread by chance.", "Without the coupling, the conduction edge isn't a threefold level that lies clear of the other bands, so it gets no split-off energy.", "Spins at the valence edge: the band's two branches lie within 1 meV of each other. Near Γ they have no splitting that is linear in k, or one with a coefficient under 0.05 eV Å.", "Spins at the conduction edge: the band's two branches lie within 1 meV of each other. Near Γ they have no splitting that is linear in k, or one with a coefficient under 0.05 eV Å."]}, "run_times": {"this_property": ["r²SCAN+SOC single point with band energies (4 atoms, 108 k-points, with a search for the band edges over many further k-points): 8 s on 16 vCPUs (AMD EPYC)."]}}